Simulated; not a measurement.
{"formula": "InAs", "space_group": "P4_2/mnm", "property": "band gap", "method": {"name": "HSE06, without phonons or spin–orbit coupling, but for the values that name the coupling", "program": "dft", "known_error": "In our tests on 27 semiconductors to which it gave under 1 eV, HSE06 missed the measured gap by 0.2 eV on average."}, "notes": ["The change that spin–orbit coupling makes to the gap is from HSE06 made self-consistent with it.", "In our tests on 16 gaps under 4 eV, HSE06 with the coupling was 0.2 eV narrower than measured on average, and it can be 1 eV narrower in an ionic crystal."], "values": {"band_gap_eV": 0.55, "gap_type": "direct", "valence_top_at": "Γ", "conduction_bottom_at": "Γ", "least_direct_gap_eV": 0.55, "band_gap_with_spin_orbit_eV": 0.43, "least_direct_gap_with_spin_orbit_eV": 0.43}, "measured": ["Measured on InAs (F-43m): band gap 0.35 eV (298 K).", "Measured on InAs (F-43m): band gap 0.35 eV (300 K).", "Measured on InAs (cubic, F-43m): band gap 0.36 eV (300 K).", "Measured on InAs (F-43m): band gap 0.36 eV.", "Measured on InAs (zinc blende, F-43m): band gap 0.36 eV."], "structure": {"cell": {"a": 7.416, "c": 4.312}, "sites": [["In", "4f", 0.1775, 0.1775, 0], ["As", "4g", 0.1816, 0.8184, 0]], "relaxed_in": "r²SCAN+rVV10", "starting_structure": "a calculated one from the Alexandria database"}, "ground_state": {"method": "r²SCAN+rVV10", "program": "dft", "energy_above_hull_meV_per_atom": 78, "band_gap_eV": 0.26, "magnetic_order": "none"}, "notes_on_the_results": {"notes": ["The remaining notes are on the crystal's structure and ground state.", "The crystal lies 78 meV per atom above another structure of this formula, a measured one (COD 1537448) in space group F-43m."]}, "run_times": {"this_property": ["HSE06 single point with band energies, 4 runs (8 atoms): from 13 s (64 k-points, bands at 1 k-point) to 22 s (64 k-points, bands at 3 k-points) on 16 vCPUs (AMD EPYC), summing to 65 s.", "r²SCAN+SOC single point with band energies (8 atoms, 48 k-points, with a search for the band edges over many further k-points): 6 s on 16 vCPUs (AMD EPYC).", "HSE06+SOC single point (8 atoms, 54 k-points): 2.1 min on 16 vCPUs (AMD EPYC).", "HSE06+SOC single point with band energies (8 atoms, 54 k-points, bands at 3 k-points): 59 s on 32 vCPUs (AMD EPYC).", "r²SCAN single point, 2 runs (8 atoms): 7 s (54 k-points) and 9 s (160 k-points) on 4 vCPUs (AMD EPYC).", "r²SCAN single point with band energies, 3 runs (8 atoms, 90 k-points): from 7 s (bands at 3 k-points) to 17 s (bands at 78 k-points) on 4 vCPUs (AMD EPYC), summing to 33 s.", "Together these used 87 vCPU-minutes."]}}